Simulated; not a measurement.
{"material": "amorphous SiO₂/largely crystalline HfO₂ with an oxide layer of 75% Na and 25% Dy", "family": "dipole layers between amorphous silica and largely crystalline hafnia", "design": {"dopant": "Na", "codopant": "Dy", "share": 25}, "added_cations_1e14_per_cm2": {"Dy": 1.81, "Na": 5.44}, "method": "Learned potentials made this structure. NEP89 quenched the two films, and PET-MAD relaxed them, and then, with every mass set to 25 u, melted the middle of the stack at 5000 K, held it at 3200 K for 4.5 ps, cooled it to 1400 K in 9 ps and then to 100 K, and relaxed it. r²SCAN in our DFT code at 500 eV (PAW, Γ point, dipole correction) then relaxed it for up to 12 steps, towards 0.12 eV/Å. Atoms tagged 0 stayed where the potentials put them, and those tagged 2 moved as one body. The undoped stacks' and crystalline oxides' values were calculated beforehand in our DFT code, with the same PAW files. A threshold shift is the vacuum step of a blank, which is the same stack with a layer of HfO₂, less this stack's. The learned potential is poor for open 4f shells, so it melted Y in place of Dy, and only the DFT relaxation tells the two apart. There Dy is trivalent, with its 4f electrons held in the core, so their levels are left out of the gap.", "check_against_measurements": "This method missed its check: for six elements, differences between mean shifts were 0.32 V off, where 0.25 was allowed and predicting no change gives 0.44. That supports a large change's direction, and not its size. The other quantities are unchecked. Measured with Dy alone, in other stacks: about −0.25 V from a 1 nm cap, of which an unknown share reached the interface (Van Elshocht et al., Journal of Vacuum Science and Technology B 27, 209, 2009). No measured shift was compared for Na.", "limits": "There is no silicon channel, gate metal or fixed charge, and the layer was put at the interface by hand. The potentials have no explicit long-range electrostatics. PET-MAD's energies favour large dipoles more than r²SCAN's do, so it probably exaggerates differences between layers. The slab's free faces can set its gap. The melt's height is fixed by an assumed volume for each oxide, which the added thickness mostly repeats.", "note": "This is one small glass. Its step scatters from glass to glass by 0.6 to 1.2 V, depending on the layer, so only the mean of many is a prediction. A state's shares are as our DFT code divides it among the atoms, and another division would give other shares.", "caution": "Some of these results are doubtful; see the notes after them.", "zero_of_the_shifts": "The blank only adds HfO₂ to HfO₂, which should shift nothing, yet its vacuum step lies 0.26 ± 0.05 V from that of the stack with no layer, for an unknown cause. So the zero of these shifts is unsure by about that much, and those from the blank were mostly more negative than the measured ones.", "threshold_shift_of_all_cells_V": {"mean": -1.34, "standard_error": 0.082, "cells": 127, "mean_from_the_stack_with_no_layer": -1.087}, "r2SCAN": {"vacuum_step_hafnia_less_silica_eV": 0.963, "slab_gap_eV": 3.268, "highest_filled_state_shares": {"O": 0.93, "Si": 0.0, "Hf": 0.05, "Na": 0.01, "Dy": 0.01}, "lowest_empty_state_shares": {"O": 0.7, "Si": 0.26, "Hf": 0.0, "Na": 0.04, "Dy": 0.0}, "threshold_shift_V": -2.586, "largest_force_left_eV_per_angstrom": 0.109, "dopants": {"Dy": {"effective_coordination_number": 5.0, "oxygen_bond_angstrom": 2.251, "share_of_its_oxygens_on_Si": 0.36, "share_of_its_oxygens_on_Hf": 0.64}, "Na": {"effective_coordination_number": 4.02, "oxygen_bond_angstrom": 2.343, "share_of_its_oxygens_on_Si": 0.68, "share_of_its_oxygens_on_Hf": 0.36}}, "Si_O_Si_bridges": 45, "oxygens_on_one_Si": 6, "O_O_bonds": 0}, "structure_from_the_learned_potentials": {"cell_angstrom": [10.5, 10.5, 28.0], "elements": "O Si O Si O O O Si Si Si Si O O O O O O O Si O O O O O O O O Si Si O O O Si Si Si Si O O O O O Si O Si Si O O Si O O O Si Si Si O O Si O O O O O O O O O O Si Si O O Si O O O O Hf O Hf O Hf O O O O O O O Hf O O O O Hf O Hf Hf Hf Hf Hf O O O O O O O O Hf Hf O O O O O O O O Hf Hf O O Hf O Hf O O Hf O Hf O Hf O O Hf O Hf O Hf Hf O Hf O O Na Na Na O O O O O Na Na Dy O Dy Na", "tags": "11100011011101111000110011011101001011001111000111100000000100000100000112211211111112122112122122112222121111211122211212222222211211212212112211111111111111", "positions_angstrom": [[10.068, 7.394, 12.461], [2.704, 2.514, 13.981], [8.792, 10.401, 12.564], [8.991, 2.382, 6.333], [5.299, 9.043, 7.232], [9.316, 6.219, 5.247], [2.293, 1.04, 13.324], [9.111, 1.111, 11.62], [4.609, 7.704, 7.815], [2.26, 4.621, 11.524], [6.673, 2.506, 11.63], [1.72, 9.568, 9.249], [9.418, 9.768, 7.594], [0.195, 1.535, 11.756], [7.198, 5.254, 9.766], [3.288, 5.926, 11.537], [4.43, 5.184, 9.375], [3.86, 3.095, 8.12], [1.38, 1.75, 6.692], [6.755, 5.609, 5.239], [2.663, 3.551, 12.646], [4.412, 7.684, 9.442], [10.026, 8.776, 5.246], [5.055, 3.831, 5.98], [6.65, 2.363, 9.952], [8.802, 0.908, 9.969], [8.08, 2.36, 7.686], [4.43, 6.402, 10.478], [10.471, 6.39, 11.276], [1.276, 7.217, 10.548], [10.437, 7.407, 7.444], [5.924, 1.415, 12.463], [5.292, 5.45, 5.913], [2.692, 6.386, 6.264], [2.455, 0.509, 9.223], [8.342, 5.941, 8.872], [5.764, 6.594, 11.356], [9.646, 5.88, 9.904], [0.071, 2.704, 6.605], [8.96, 0.892, 5.628], [2.192, 4.137, 9.938], [1.587, 0.74, 11.938], [0.747, 5.081, 11.904], [0.998, 8.791, 10.472], [9.948, 10.167, 6.096], [8.339, 5.241, 7.432], [8.464, 3.611, 5.414], [7.622, 1.441, 9.019], [8.08, 5.763, 12.367], [1.357, 9.605, 11.831], [6.131, 4.034, 11.855], [4.161, 2.634, 6.598], [5.199, 0.071, 7.747], [8.218, 5.172, 5.813], [0.951, 0.298, 6.093], [2.693, 2.35, 5.926], [10.4, 7.28, 5.814], [2.547, 5.174, 7.357], [3.906, 0.121, 8.725], [9.949, 8.837, 9.957], [8.208, 7.57, 8.713], [5.4, 6.366, 7.28], [3.919, 6.022, 5.229], [6.625, 0.3, 8.454], [1.715, 1.569, 8.255], [2.539, 1.142, 10.689], [4.995, 1.237, 6.621], [9.597, 8.398, 8.444], [3.162, 4.442, 8.684], [3.12, 7.67, 7.158], [1.366, 6.71, 5.412], [6.908, 5.405, 11.419], [5.27, 2.868, 19.102], [1.71, 9.798, 22.766], [1.71, 6.3, 22.771], [7.542, 6.638, 15.506], [3.804, 4.649, 18.588], [1.708, 2.798, 22.767], [6.426, 9.617, 17.341], [10.224, 6.284, 18.97], [3.893, 1.006, 18.538], [2.598, 6.315, 18.859], [7.056, 2.789, 15.524], [5.184, 6.301, 19.07], [5.47, 1.073, 17.138], [4.115, 4.551, 20.757], [7.389, 7.776, 18.077], [9.364, 4.556, 20.756], [2.86, 8.049, 22.342], [5.259, 9.797, 19.11], [0.563, 9.488, 15.164], [9.368, 8.048, 20.757], [10.408, 4.358, 17.012], [2.857, 1.049, 22.339], [6.635, 1.051, 20.954], [1.137, 6.27, 17.145], [0.274, 9.798, 21.237], [5.525, 6.3, 21.241], [3.736, 8.019, 18.6], [9.168, 8.244, 18.708], [9.361, 1.055, 20.754], [1.39, 4.551, 20.952], [9.401, 9.802, 22.705], [9.399, 2.803, 22.707], [7.553, 4.912, 17.849], [9.402, 6.3, 22.713], [8.113, 2.569, 18.457], [0.587, 6.453, 15.206], [1.262, 9.798, 17.014], [9.29, 4.383, 18.623], [6.639, 4.552, 20.951], [2.419, 4.661, 16.988], [0.128, 2.796, 19.114], [2.759, 9.803, 18.731], [4.111, 1.05, 20.757], [6.962, 6.3, 22.77], [4.152, 9.801, 22.715], [2.527, 0.959, 16.884], [6.457, 3.082, 17.391], [8.106, 1.051, 22.339], [10.474, 1.159, 16.97], [4.152, 6.298, 22.71], [8.111, 8.049, 22.341], [1.394, 8.05, 20.951], [2.857, 4.548, 22.341], [6.958, 2.802, 22.768], [6.642, 8.049, 20.953], [5.521, 2.801, 21.241], [6.96, 9.799, 22.767], [9.431, 1.086, 18.647], [1.462, 2.878, 14.971], [5.522, 9.799, 21.242], [2.8, 2.781, 18.64], [0.086, 9.804, 19.047], [0.272, 2.801, 21.238], [5.059, 8.064, 17.001], [8.109, 4.551, 22.34], [1.386, 1.05, 20.95], [1.446, 2.804, 17.074], [0.274, 6.301, 21.241], [5.149, 4.644, 16.993], [6.35, 6.385, 17.062], [4.116, 8.056, 20.76], [4.148, 2.8, 22.709], [0.205, 4.565, 14.148], [10.035, 0.886, 14.63], [8.124, 8.448, 11.726], [4.115, 2.406, 14.656], [6.995, 9.945, 15.506], [2.29, 7.997, 16.99], [8.286, 2.493, 11.979], [10.141, 8.048, 17.054], [7.208, 4.712, 14.279], [6.122, 3.906, 8.464], [5.922, 1.203, 14.67], [8.12, 10.103, 18.365], [9.456, 7.803, 14.921], [1.716, 8.107, 13.763]]}, "structure_after_r2SCAN": {"cell_angstrom": [10.5, 10.5, 28.0], "elements": "O Si O Si O O O Si Si Si Si O O O O O O O Si O O O O O O O O Si Si O O O Si Si Si Si O O O O O Si O Si Si O O Si O O O Si Si Si O O Si O O O O O O O O O O Si Si O O Si O O O O Hf O Hf O Hf O O O O O O O Hf O O O O Hf O Hf Hf Hf Hf Hf O O O O O O O O Hf Hf O O O O O O O O Hf Hf O O Hf O Hf O O Hf O Hf O Hf O O Hf O Hf O Hf Hf O Hf O O Na Na Na O O O O O Na Na Dy O Dy Na", "tags": "11100011011101111000110011011101001011001111000111100000000100000100000112211211111112122112122122112222121111211122211212222222211211212212112211111111111111", "positions_angstrom": [[9.765, 7.51, 12.153], [2.509, 2.755, 13.837], [8.651, 10.154, 12.463], [8.991, 2.382, 6.333], [5.299, 9.043, 7.232], [9.316, 6.219, 5.247], [2.296, 1.175, 13.312], [9.006, 0.942, 11.623], [4.609, 7.704, 7.815], [2.189, 4.74, 11.432], [6.536, 2.444, 11.524], [1.744, 9.554, 9.276], [9.418, 9.768, 7.594], [0.059, 1.412, 11.808], [7.182, 5.251, 9.722], [3.271, 5.999, 11.473], [4.442, 5.164, 9.374], [3.86, 3.095, 8.12], [1.38, 1.75, 6.692], [6.755, 5.609, 5.239], [2.627, 3.574, 12.395], [4.484, 7.676, 9.441], [10.026, 8.776, 5.246], [5.055, 3.831, 5.98], [6.662, 2.404, 9.863], [8.76, 0.859, 9.957], [8.08, 2.36, 7.686], [4.475, 6.39, 10.475], [10.382, 6.426, 11.177], [1.216, 7.23, 10.489], [10.437, 7.407, 7.444], [5.584, 1.39, 12.17], [5.292, 5.45, 5.913], [2.692, 6.386, 6.264], [2.445, 0.508, 9.248], [8.342, 5.941, 8.872], [5.826, 6.546, 11.354], [9.68, 5.827, 9.786], [0.071, 2.704, 6.605], [8.96, 0.892, 5.628], [2.098, 4.244, 9.855], [1.518, 0.743, 11.996], [0.694, 5.186, 11.866], [0.975, 8.806, 10.5], [9.948, 10.167, 6.096], [8.339, 5.241, 7.432], [8.464, 3.611, 5.414], [7.626, 1.438, 8.997], [8.212, 5.475, 12.228], [1.366, 9.592, 11.868], [6.061, 3.983, 11.764], [4.161, 2.634, 6.598], [5.199, 0.071, 7.747], [8.218, 5.172, 5.813], [0.951, 0.298, 6.093], [2.693, 2.35, 5.926], [10.4, 7.28, 5.814], [2.547, 5.174, 7.357], [3.906, 0.121, 8.725], [9.951, 8.91, 9.915], [8.208, 7.57, 8.713], [5.4, 6.366, 7.28], [3.919, 6.022, 5.229], [6.625, 0.3, 8.454], [1.715, 1.569, 8.255], [2.431, 1.155, 10.703], [4.995, 1.237, 6.621], [9.597, 8.398, 8.444], [3.162, 4.442, 8.684], [3.12, 7.67, 7.158], [1.366, 6.71, 5.412], [6.928, 5.299, 11.384], [4.918, 3.361, 18.576], [1.344, 10.293, 22.253], [1.345, 6.795, 22.258], [7.21, 7.194, 14.953], [3.464, 5.15, 18.078], [1.342, 3.292, 22.254], [6.116, 10.061, 16.925], [9.864, 6.765, 18.456], [3.538, 1.486, 18.067], [2.248, 6.836, 18.352], [6.84, 3.07, 15.106], [4.834, 6.802, 18.538], [5.142, 1.484, 16.7], [3.749, 5.045, 20.244], [7.054, 8.216, 17.575], [8.999, 5.051, 20.243], [2.495, 8.544, 21.829], [4.891, 10.244, 18.615], [0.27, 10.051, 14.727], [9.002, 8.543, 20.244], [10.015, 4.856, 16.466], [2.491, 1.543, 21.826], [6.27, 1.546, 20.441], [0.791, 6.792, 16.694], [-0.091, 10.293, 20.724], [5.16, 6.795, 20.728], [3.414, 8.512, 18.093], [8.828, 8.715, 18.2], [8.996, 1.55, 20.241], [1.024, 5.045, 20.439], [9.035, 10.297, 22.192], [9.033, 3.298, 22.194], [7.232, 5.367, 17.177], [9.037, 6.795, 22.2], [7.727, 3.08, 17.996], [0.396, 6.995, 14.757], [0.887, 10.318, 16.613], [8.916, 4.881, 18.097], [6.274, 5.046, 20.438], [2.034, 5.136, 16.545], [-0.24, 3.303, 18.584], [2.401, 10.277, 18.27], [3.745, 1.544, 20.244], [6.596, 6.794, 22.257], [3.786, 10.296, 22.202], [2.159, 1.453, 16.471], [6.086, 3.566, 16.892], [7.741, 1.545, 21.826], [10.084, 1.634, 16.524], [3.786, 6.792, 22.197], [7.745, 8.544, 21.828], [1.029, 8.544, 20.438], [2.492, 5.042, 21.828], [6.593, 3.297, 22.255], [6.276, 8.543, 20.44], [5.156, 3.296, 20.728], [6.595, 10.294, 22.254], [9.018, 1.582, 18.182], [1.186, 3.251, 14.605], [5.157, 10.294, 20.729], [2.456, 3.273, 18.198], [-0.272, 10.303, 18.542], [-0.094, 3.295, 20.725], [4.729, 8.568, 16.442], [7.743, 5.045, 21.827], [1.02, 1.544, 20.437], [1.069, 3.282, 16.691], [-0.092, 6.796, 20.728], [4.804, 5.14, 16.466], [6.021, 6.889, 16.47], [3.751, 8.55, 20.247], [3.783, 3.294, 22.196], [-0.058, 4.981, 14.002], [8.931, 1.222, 14.619], [7.781, 8.402, 11.378], [3.879, 2.859, 14.594], [6.874, 10.457, 15.164], [1.984, 8.522, 16.472], [8.088, 2.241, 12.051], [9.821, 8.551, 16.554], [7.508, 5.052, 14.309], [6.122, 3.924, 8.413], [5.565, 1.542, 14.374], [7.753, 10.557, 17.992], [9.309, 8.426, 14.295], [1.984, 8.567, 14.122]]}, "notes_on_the_results": {"known_limit": "Where our DFT code holds a lanthanide's 4f shell in the core, it uses pslibrary's PAW files with an added f projector. That projector was set by agreement with VASP, so a repeat in VASP isn't wholly independent. "}, "run_times": ["melt and quench of 2 cells with the learned potential PET-MAD, 64 runs (158 atoms): 2,603 to 5,170 s each on 4 vCPUs (AMD EPYC, Intel Xeon).", "r²SCAN relaxation in our DFT code, 127 runs (158 atoms): 119 to 779 s each on 16 vCPUs (AMD EPYC, Intel Xeon).", "HSE06 single point in our DFT code, 4 runs (158 atoms): 431 to 1,361 s each on 16 vCPUs (AMD EPYC, Intel Xeon)."]}